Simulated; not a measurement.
{"formula": "CdHfCl6", "space_group": "P-31c", "property": "electric field gradients and quadrupole couplings", "method": {"name": "r²SCAN+rVV10", "program": "dft", "known_error": "In our tests on 74 crystals, 83 quadrupole couplings of various elements lay typically 10% from the measured ones, and within 25% four times in five, though small ones can be far off."}, "notes": ["The gradients are for atoms at rest. Vzz is the tensor's principal value of largest size. A coupling is the size of eQVzz/h, for the isotope's tabulated quadrupole moment Q (Stone, IAEA, INDC(NDS)-0833, 2021).", "Spin–orbit coupling is left out, which can move the gradients at and beside Hf. In our tests it moved some heavy elements' by next to nothing, and Bi's in Bi₂Se₃ by over half.", "The remaining notes are on the crystal's structure and ground state.", "The gap of a halide in r²SCAN+rVV10 is typically 25 to 35% too narrow, by our tests."], "values": {"sites": {"Cd": {"Vzz_1e21_V_per_m2": 1.48, "asymmetry": 0.0}, "Hf": {"Vzz_1e21_V_per_m2": -0.44, "asymmetry": 0.0, "isotope": "177Hf", "quadrupole_coupling_size_MHz": 35.9, "highest_NQR_line_MHz": 7.69}, "Cl": {"Vzz_1e21_V_per_m2": -6.77, "asymmetry": 0.46, "Vzz_axis": "at 89° to its shortest bond (to Hf)", "isotope": "35Cl", "quadrupole_coupling_size_MHz": 13.4, "highest_NQR_line_MHz": 6.92}}}, "structure": {"cell": {"a": 6.474, "c": 11.673}, "sites": [["Cd", "2a", 0, 0, 0.25], ["Hf", "2c", "1/3", "2/3", 0.25], ["Cl", "12i", 0.0288, 0.3535, 0.1273]], "relaxed_in": "r²SCAN+rVV10", "starting_structure": "a calculated one, made by putting other elements into a structure from the Materials Project or the Crystallography Open Database and relaxing it with the learned potential PET-OMat"}, "ground_state": {"method": "r²SCAN+rVV10", "program": "dft", "energy_above_hull_meV_per_atom": 0, "magnetic_order": "none"}, "notes_on_the_results": {"notes": ["By Löwdin's projections, Cl's p orbital along the axis of Vzz holds 1.88 electrons, and the two across it 1.79 each on average. These counts move charge from anions to cations, so they compare only between sites with like neighbours, and to about 0.03 electron. In our tests an imbalance of under 0.2 electron followed the gradient poorly."]}, "run_times": {"this_property": ["r²SCAN+rVV10 single point with electric field gradients (16 atoms, 144 k-points): 16 s on 16 vCPUs (Intel Xeon).", "r²SCAN+rVV10 single point (16 atoms, 144 k-points): 26 s on 16 vCPUs (Intel Xeon).", "Together these used 11 vCPU-minutes."]}}